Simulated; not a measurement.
{"formula": "CuAlS2", "space_group": "I-42d", "property": "relaxed structure and ground state", "method": {"name": "vdW-DF3-opt2", "program": "VASP 6.6.1", "in_general": "The crystal is relaxed with density functional theory in VASP, a plane-wave PAW code, using vdW-DF3-opt2, a nonlocal van der Waals functional, with spin. DFT starts from a learned potential's guess (PET-MAD or PET-OMat) where that lies near the starting structure, and from the starting structure too where the guess goes far. A few collinear magnetic orders are tried wherever a moment survives, and the relaxation keeps the starting symmetry unless such an order lowers it. All this is at 0 K, for perfectly ordered crystals, without zero-point energy, spin–orbit coupling or a Hubbard U. VASP gives the energies, forces and stresses, and our own optimiser moves the atoms and the cell, with the stress corrected for the finite cutoff."}, "values": {"volume_Å3_per_atom": 18.45, "density_g_per_cm3": 3.48, "formation_energy_eV_per_atom": -0.891, "band_gap_eV": 1.74, "least_direct_gap_eV": 1.74, "magnetic_order": "none"}, "structure": {"cell": {"a": 5.302, "c": 10.501}, "sites": [["Cu", "4a", 0, 0, 0], ["Al", "4b", 0, 0, 0.5], ["S", "8d", 0.2557, 0.25, 0.125]], "relaxed_in": "vdW-DF3-opt2", "starting_structure": "a measured one from the Crystallography Open Database", "before_relaxation": {"space_group": "I-42d", "cell": {"a": 5.334, "c": 10.444}, "sites": [["Cu", "4a", 0, 0, 0], ["Al", "4b", 0, 0, 0.5], ["S", "8d", 0.268, 0.25, 0.125]]}}, "measured": ["Measured at an unlisted temperature: a = 5.334 Å and c = 10.444 Å (Brandt et al., Solid State Communications, 1973; COD 9009930). The relaxed volume is 0.7% smaller. In the measured cell, the relaxed fractional coordinates put every atom within 0.07 Å of its measured place."], "notes_on_the_results": {"notes": ["Relaxed CuAlS₂: space group I-42d, 8 atoms in the primitive cell, 18.45 Å³ per atom, 3.48 g/cm³", "Neighbours: Cu has 4 S at 2.31 Å [CuS₄ tetrahedron]. Al has 4 S at 2.27 Å [AlS₄ tetrahedron]. S has 2 Al at 2.27 Å and 2 Cu at 2.31 Å. The shortest Cu–Cu distance is 3.73 Å, Cu–Al 3.73 Å and Al–Al 3.73 Å.", "Formation energy: −0.891 eV per atom, from fcc Cu (space group Fm-3m), fcc Al (space group Fm-3m) and orthorhombic S₈ (space group Fddd).", "Magnetism: no moments survive from a start with parallel spins.", "Band gap (vdW-DF3-opt2): 1.74 eV, direct, at Γ."]}, "run_times": {"this_calculation": ["VASP, vdW-DF3-opt2 single point, 2 runs (8 atoms): 27 s (32 k-points, spin-polarised, light settings) and 34 s (147 k-points) on 16 vCPUs (AMD EPYC).", "The learned potential PET-OMat, finite-difference Hessian to precondition DFT's relaxation (8 atoms): 9 s on 4 vCPUs (AMD EPYC).", "VASP, vdW-DF3-opt2 relaxation (8 atoms, 32 k-points, 3 steps): 39 s on 16 vCPUs (AMD EPYC).", "VASP, vdW-DF3-opt2 single point with band energies (8 atoms, 75 k-points, bands at 64 k-points): 37 s on 16 vCPUs (AMD EPYC).", "Together these used 37 vCPU-minutes."]}}